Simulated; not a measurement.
{"formula": "Sc5As2Se", "space_group": "Pnma", "property": "surface energy and work function", "of": {"face": "(1 0 0)", "terminations": ["half a plane of Sc, with Se at 0.56 Å beneath it as cut", "half a plane of Sc, with 2 As at 1.10 Å beneath it as cut"]}, "method": {"name": "r²SCAN on a slab", "program": "dft", "known_error": "In our r²SCAN tests, work functions were 0.2 eV too low on average and up to 0.7 (37 faces of 16 crystals), and five elements' mean surface energies within 21% of measurement; compounds' are untested."}, "notes": ["The surface stress is rough: in our test on one face of a metal, it went from 0.8 to 1.9 N/m with the mesh and the thickness.", "The cut leaves half of one plane on each side, and a face that ends in a whole plane can have very different values.", "The slab's two sides differ, so its energy and stress are their means, and any pair of numbers is in the order of the terminations.", "The slab is bare and stoichiometric. A learned potential (PET-OMat) chose its cut and starting positions, from which r²SCAN relaxed it, with its middle held. A reconstruction may have been missed, and no other thickness was tried."], "values": {"mean_surface_energy_J_per_m2": 1.23, "work_function_eV": [3.5, 3.13], "mean_tensile_surface_stress_averaged_over_directions_N_per_m": 1.6, "outer_atoms_move_out_from_slab_middle_A": [{"Sc": -0.23}, {"Sc": -0.21}]}, "structure": {"cell": {"a": 10.726, "b": 8.114, "c": 7.215}, "sites": [["Sc", "4c", 0.0025, 0.25, 0.0267], ["Sc", "4c", 0.2204, 0.25, 0.3414], ["Sc", "4c", 0.2936, 0.25, 0.85], ["Sc", "8d", 0.0704, 0.0542, 0.6914], ["As", "8d", 0.1729, 0.5078, 0.0664], ["Se", "4c", 0.4822, 0.25, 0.0852]], "relaxed_in": "r²SCAN", "starting_structure": "a calculated one from the Alexandria database", "slab": {"atoms": 64, "thickness_A": 10.7, "surface_cell": {"a": 8.11, "b": 14.43, "gamma": 90.0}}}, "ground_state": {"method": "r²SCAN", "program": "dft", "energy_above_hull_meV_per_atom": 32, "magnetic_order": "none"}, "notes_on_the_results": {"notes": ["The cut breaks 22.2 Sc–Sc (2.98 to 3.52 Å), 15.4 Sc–As (2.79 to 3.16 Å) and 8.5 Sc–Se (2.61 to 3.36 Å) bonds per nm², for the two new faces together.", "Another cut of this face gives 1.16 J/m², as the mean of its two sides.", "Another cut of this face gives 1.18 J/m²."]}, "run_times": {"this_property": ["The learned potential PET-OMat, first guess at the structure, which DFT may not use (32 atoms): 9 s on 4 vCPUs (Intel Xeon).", "The learned potential PET-OMat, screening and relaxations of candidate slabs, 3 runs (at most 112 atoms): from 48 s (1 face) to 3.3 min (12 faces) on 16 vCPUs (AMD EPYC), summing to 5.8 min.", "r²SCAN relaxation in a fixed cell, 5 runs (cell with vacuum): from 81 s to 6.8 min (both of those: 64 atoms, 15 k-points, 6 steps) on 16 vCPUs (Intel Xeon), summing to 15 min.", "r²SCAN single point, 8 runs: from 63 s (32 atoms, 392 k-points) to 5.0 min (64 atoms, 28 k-points, cell with vacuum) on 16 vCPUs (Intel Xeon), summing to 15 min.", "r²SCAN single point (32 atoms, 390 k-points): 10 min on 4 vCPUs (Intel Xeon).", "Together these used 10 vCPU-hours.", "These runs were for 5 cuts of its faces together."]}}